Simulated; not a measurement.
{"formula": "HfTe2", "space_group": "P-3m1", "property": "phonon-limited electrical resistivity", "method": {"name": "An attempt at harmonic phonons and their coupling to the electrons by linear response in r²SCAN, without spin–orbit coupling, and then at the Boltzmann equation, whose result our own script scales to the converged plasma energy", "program": "dft"}, "notes": ["The DFT code relaxed the crystal again in r²SCAN, where its volume is 5.4% larger and its cell's proportions change by 3%. Linear response gave its harmonic phonons and their coupling to the electrons, on a mesh that stands for a supercell 12 Å wide. The electrons' smearing of 0.4 eV, with which the phonons were calculated, can hide a weak charge-density wave. For the sums over the Fermi surface, the phonons and their coupling were interpolated onto a much denser mesh.", "The second relaxation and the linear response have no dispersion forces."], "caution": "Some of these results are doubtful; see the notes after them.", "structure": {"cell": {"a": 3.977, "c": 6.758}, "sites": [["Hf", "1a", 0, 0, 0], ["Te", "2d", "1/3", "2/3", 0.2579]], "relaxed_in": "r²SCAN+rVV10", "starting_structure": "a calculated one from the Materials Project"}, "values": {"resistivity_300K_microohm_cm": null}, "ground_state": {"method": "r²SCAN+rVV10", "program": "dft", "energy_above_hull_meV_per_atom": 0, "magnetic_order": "none"}, "notes_on_the_results": {"notes": ["No value is given. It is a semimetal or a poor metal, with a plasma energy of 0.5 eV in r²SCAN, whose few carriers depend too much on the functional and the mesh.", "Its Fermi surface has features that are too fine for the mesh. The run's numbers follow all the same. They may be far off.", "By the Boltzmann equation, phonons give a perfect crystal 268 μΩ cm at 300 K, as the inverse of its mean conductivity. It is 187 in the plane of a and b, and 2084 along c.", "Carriers, in r²SCAN: a plasma energy of 0.54 eV, 0.07 states per eV per atom at the Fermi level, and a root mean square speed of 0.23 × 10⁶ m/s. The plasma energy is a root mean square over directions. It is 0.645 in the plane of a and b, and 0.220 along c. The density of states is averaged over much less than 0.1 eV, and a mean over that range differs from it.", "Scattering: λ = 0.14, and λ_tr = 0.18 with each collision counted by how much it turns the current. Half of λ_tr comes from phonons under 10.3 meV. The lifetime, by Drude's formula, is 62.2 fs.", "In μΩ cm, the resistivity is 1207 λ_tr over the square of the plasma energy in eV, times 0.99 for how fully 300 K excites the phonons, and times 0.36 for the rest: the current favours the states that scatter least, and the bands change within kT of the Fermi level. With only the temperature and the phonons' excitation changed, as in Ziman's formula, it rises by 0.342% per K at 300 K, and falls to 57 μΩ cm at 77 K, where that formula errs high. Half of the resistivity at 77 K comes from phonons under 10.2 meV.", "The mean free path, weighted by the current, is 22.9 nm. A square wire 8 nm wide along the best of three directions at right angles would have 515 μΩ cm, if its walls scatter every electron diffusely. That isn't converged, so it isn't among the values.", "By Drude's formula, the resistivity is scaled from the plasma energy on the Fermi surface's mesh to the converged one. The mean free path isn't scaled, and its change with the mesh isn't given. With an eighth of the points on the mesh for the Fermi surface, the resistivity comes out 70% higher, and changes by up to 91% along single directions, and the wire's differs by 63%. That is usually mostly the coarser mesh's own error, and no error bar. The density of states on the mesh for the Fermi surface is 8% above the converged one, so λ is probably about as much too high. The figure that is given for the states at the Fermi level is the converged one, and not the mesh's. The phonons' own mesh wasn't refined. At q = (0.5, 0, 0) and q = (0.5, 0, 0.5) in the reciprocal axes of the cell that is given, where a distortion would double the primitive cell, the phonons are merely interpolated, so an instability there could be missed.", "The remaining notes are on the crystal's structure and ground state.", "Spin–orbit coupling takes the ground state's density of states at the Fermi level from 0.12 to 0.21 per eV per atom."], "on_the_method": {"known_error": "In our tests it gave 0.35 to 1.6 times the measured resistivities of 37 compounds, and typically 0.85 times. Those runs had passed the checks that this one failed."}}, "run_times": {"this_property": ["r²SCAN single point (3 atoms, 144 k-points): 5 s on 4 vCPUs (AMD EPYC).", "r²SCAN relaxation (3 atoms, 450 k-points, 6 steps): 11 s on 4 vCPUs (AMD EPYC).", "r²SCAN relaxation (3 atoms, 2,890 k-points, 2 steps): 12 s on 16 vCPUs (AMD EPYC).", "r²SCAN DFPT electron–phonon coupling with its ground state, Boltzmann resistivity and Eliashberg equations (3 atoms, 486 k-points, 18-point q-mesh, 9,216-point fine k- and q-mesh): 16 min on 16 vCPUs (AMD EPYC).", "Together these used 4.3 vCPU-hours."]}}